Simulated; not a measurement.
{"formula": "Li4GaAl3O8", "space_group": "R-3m", "property": "effective masses", "method": {"name": "r²SCAN without spin–orbit coupling or phonons, as the bare bands' conductivity masses, averaged over each edge's carriers at 300 K", "program": "The DFT code and BoltzTraP2 26.3.1", "known_error": "In our tests against HSE06 with spin–orbit coupling, r²SCAN's mean masses were 8% off for the electrons of 12 semiconductors and 13% off for the holes of nine, which were mostly too light."}, "notes": ["A carrier's mass is the harmonic mean over directions.", "The distance to the next band is the least at one k-point, among the states within 0.1 eV of the edge.", "The calculated cell is nearly 4 copies of a smaller one. That folds the bands, so the next band can be the same one, brought from another wavevector.", "The remaining notes are on the crystal's structure and ground state.", "The gap in r²SCAN is typically 20 to 30% too narrow, by our tests."], "structure": {"cell": {"a": 5.653, "c": 14.229}, "sites": [["Li", "3a", 0, 0, 0], ["Li", "9e", 0.5, 0, 0], ["Ga", "3b", 0, 0, 0.5], ["Al", "9d", 0.5, 0, 0.5], ["O", "6c", 0, 0, 0.2385], ["O", "18h", 0.1623, 0.8377, 0.0939]], "relaxed_in": "r²SCAN", "starting_structure": "a calculated one from the Alexandria database"}, "values": {"electron_mass_mₑ": 0.54, "electron_masses_by_direction_mₑ": {"in the ab plane": 0.46, "along c": 0.85}, "electron_density_of_states_mass_mₑ": 0.55, "effective_density_of_conduction_states_at_300_K_per_cm3": 1e+19, "distance_to_the_next_conduction_band_eV": 2.26, "hole_mass_mₑ": 2.5, "hole_masses_by_direction_mₑ": {"in the ab plane": 2.4, "along c": 2.6}, "hole_density_of_states_mass_mₑ": 10, "effective_density_of_valence_states_at_300_K_per_cm3": 8.5e+20, "distance_to_the_next_valence_band_eV": 0.0}, "ground_state": {"method": "r²SCAN", "program": "dft", "energy_above_hull_meV_per_atom": 18, "magnetic_order": "none"}, "run_times": {"this_property": ["r²SCAN single point with band energies, 2 runs (16 atoms, 4×4×4 k-mesh): 5 s (bands at 1 k-point) and 7 s (bands at 49 k-points) on 4 vCPUs (Intel Xeon).", "r²SCAN single point with band energies, 5 runs (16 atoms, 4×4×4 k-mesh): from 6 s (bands at 256 k-points) to 12 s (bands at 320 k-points) on 16 vCPUs (Intel Xeon), summing to 45 s.", "BoltzTraP2, band interpolation and Boltzmann transport (16 atoms, 7 bands, 703 irreducible k-points): 32 s on 4 vCPUs (AMD EPYC).", "Together these used 15 vCPU-minutes."]}}